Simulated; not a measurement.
{"formula": "KNaEuNbO5", "space_group": "P4/nmm", "property": "orbital make-up of the electronic states", "method": {"name": "r²SCAN, with Löwdin's projections of the states", "program": "our DFT code", "known_error": "In our tests on 61 crystals, our DFT code and VASP agreed within 0.05 eV on a centre and 1 point on a share nine times in ten, but another choice of orbitals often changes a share by 10 to 60% of itself, and typically moves a centre by 0.1 eV, or by 0.3 for an early metal's d and 0.7 for a metal's p."}, "notes": ["Our DFT code projects the states on free atoms' orbitals, made orthogonal by Löwdin's method, and our own script averages over energy, so counts and shares are approximate.", "A shell's centre is the mean energy of the middle 80% of its filled states, over all its element's atoms, and its marks are the means around their 10% and 90% points. Its count includes its share of the bonds, so a formally empty shell has one too.", "What a shell has below the lowest energy that is counted, as in the 2s bands of N, O and F, is left out, so its count can be short.", "Energies are from the valence-band top, and states are counted down to −12 eV, or −17 for K 3p. A shell may have gaps between its marks, so its centre is a mean and needn't be a level. Weight in a distant band can pull a mark far out, and the centre too.", "The shares of the highest filled and the lowest empty state are means over any states that are degenerate with them. Those within 0.3 eV can differ, since a flatter band nearby can outweigh that state.", "The rest of the states lies in shells that aren't named, such as most elements' outer s, or in no orbital, as between the atoms. Most metals' empty p shells aren't projected on, so their neighbours' counts and shares take in part of that weight.", "The d shell of Eu is wide enough to take in part of the neighbours' states, so its weight in the filled states can be too high.", "These states are calculated without spin–orbit coupling, which would split Eu 4f.", "The remaining notes are on the crystal's structure and ground state.", "r²SCAN puts Eu's filled 4f levels too high, which narrows the gap of a compound of divalent Eu or closes it, and its volume can be 5% too small. It also binds trivalent Eu too weakly, by about 0.6 eV for each Eu atom beyond its usual error, in our test against measurement.", "Beside the open 4f shell of trivalent Ce, Eu or Yb, the gap in r²SCAN usually opens at the 4f levels, and was 4 to 8 times too narrow in our tests on five oxides.", "r²SCAN can choose the wrong magnetic order, or give one to a crystal that really has none."], "caution": "The crystal's structure or ground state is in some doubt; see the notes after the results.", "values": {"filled_shells": {"K 3p": {"electrons_per_atom": 6.0, "centre_eV": -12.93, "lower_mark_eV": -13.0, "upper_mark_eV": -12.8}, "Eu 5d": {"electrons_per_atom": 1.1, "centre_eV": -2.91, "lower_mark_eV": -4.0, "upper_mark_eV": -1.3}, "Eu 4f": {"electrons_per_atom": 6.2, "centre_eV": -0.74, "lower_mark_eV": -1.5, "upper_mark_eV": -0.1}, "Nb 4d": {"electrons_per_atom": 2.6, "centre_eV": -3.65, "lower_mark_eV": -4.1, "upper_mark_eV": -3.0}, "O 2p": {"electrons_per_atom": 4.9, "centre_eV": -2.23, "lower_mark_eV": -3.8, "upper_mark_eV": -0.9}}, "shares_within_0.3_eV_of_the_valence_band_top_percent": {"Eu 4f": 78, "O 2p": 20, "Nb 4d": 1, "the rest": 2}, "shares_within_0.3_eV_of_the_conduction_band_bottom_percent": {"Eu 4f": 80, "O 2p": 17, "the rest": 2}, "shares_of_the_highest_filled_state_percent": {"Eu 4f": 58, "O 2p": 40, "the rest": 2}, "shares_of_the_lowest_empty_state_percent": {"Eu 4f": 86, "O 2p": 11, "the rest": 2}}, "structure": {"origin_choice": 2, "cell": {"a": 5.676, "c": 8.217}, "sites": [["K", "2a", 0.75, 0.25, 0], ["Na", "2c", 0.25, 0.25, 0.2422], ["Eu", "2b", 0.75, 0.25, 0.5], ["Nb", "2c", 0.25, 0.25, 0.741], ["O", "2c", 0.25, 0.25, 0.9652], ["O", "8j", 0.0184, 0.0184, 0.6691]], "relaxed_in": "r²SCAN", "starting_structure": "a calculated one from the Materials Project"}, "ground_state": {"method": "r²SCAN", "program": "our DFT code", "energy_above_hull_meV_per_atom": 0, "magnetic_order": "antiferromagnetic"}, "notes_on_the_results": {"notes": ["The highest energy at which K 3p holds most of the states is −12.81 eV, and the next band begins 8.35 eV above that.", "The remaining notes are on the crystal's structure and ground state.", "Its Eu has a moment of about 6 μB, which marks it as trivalent, or nearly so. The real trivalent ion has no moment in its ground state, since its orbital moment, which is left out here, cancels its spin. r²SCAN also puts its one empty majority-spin 4f level at or just above the Fermi level, which closes any real gap or makes it far too narrow."]}, "run_times": {"this_property": ["Our DFT code, r²SCAN single point with density of states (18 atoms, 100 k-points, 700-point k-mesh for the density of states, spin-polarised): 85 s on 16 vCPUs (AMD EPYC)."]}}